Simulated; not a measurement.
{"formula": "SrCO3", "space_group": "P2_1/m", "property": "effective masses", "method": {"name": "r²SCAN without spin–orbit coupling or phonons, as the bare bands' conductivity masses, averaged over each edge's carriers at 300 K", "program": "The DFT code and BoltzTraP2 26.3.1", "known_error": "In our tests against HSE06 with spin–orbit coupling, r²SCAN's mean masses were 8% off for the electrons of 12 semiconductors and 13% off for the holes of nine, which were mostly too light."}, "notes": ["A carrier's mass is the harmonic mean over directions.", "The distance to the next band is the least at one k-point, among the states within 0.1 eV of the edge.", "Coordinates of k are in the reciprocal axes of the conventional cell.", "The remaining notes are on the crystal's structure and ground state.", "The gap in r²SCAN is typically 20 to 30% too narrow, by our tests."], "values": {"electron_mass_mₑ": 1.3, "electron_masses_by_direction_mₑ": {"along b": 0.92, "at 6° from the normal to the ab plane": 0.96, "at 6° from a": 7.2}, "electron_density_of_states_mass_mₑ": 2.6, "effective_density_of_conduction_states_at_300_K_per_cm3": 1.1e+20, "conduction_bottom_at": "near k = (0.33, 0, −0.38)", "distance_to_the_next_conduction_band_eV": 0.52, "hole_mass_mₑ": 2.1, "hole_masses_by_direction_mₑ": {"along b": 1.5, "at 16° from the normal to the bc plane": 1.6, "at 16° from c": 9.7}, "hole_density_of_states_mass_mₑ": 2.8, "effective_density_of_valence_states_at_300_K_per_cm3": 1.2e+20, "valence_top_at": "zone-boundary point k = (0.5, 0, 0)", "distance_to_the_next_valence_band_eV": 0.38}, "structure": {"cell": {"a": 4.298, "b": 5.081, "c": 6.419, "beta": 108.22}, "sites": [["Sr", "2e", 0.1082, 0.25, 0.2723], ["C", "2e", 0.5013, 0.25, 0.746], ["O", "2e", 0.8029, 0.25, 0.8683], ["O", "4f", 0.3554, 0.0307, 0.6785]], "relaxed_in": "r²SCAN", "starting_structure": "a guess, made by putting other elements into another crystal's structure, and relaxing or resizing it with learned potentials"}, "ground_state": {"method": "r²SCAN", "program": "dft", "energy_above_hull_meV_per_atom": 18, "magnetic_order": "none"}, "notes_on_the_results": {"notes": ["The remaining notes are on the crystal's structure and ground state.", "The crystal's relaxation began in space group P-1 with 10 atoms in the primitive cell, and ended within 0.03 Å of the higher symmetry of space group P2_1/m.", "The crystal lies 18 meV per atom above another structure of this formula, a measured one (COD 9008198) in space group Pnma."]}, "run_times": {"this_property": ["r²SCAN single point with band energies, 2 runs (10 atoms, 72 k-points): 6 s (bands at 1 k-point) and 9 s (bands at 124 k-points) on 4 vCPUs (AMD EPYC).", "r²SCAN single point with band energies, 4 runs (10 atoms, 72 k-points): from 4 s (bands at 320 k-points) to 8 s (bands at 280 k-points) on 16 vCPUs (AMD EPYC), summing to 25 s.", "BoltzTraP2, band interpolation and Boltzmann transport (10 atoms, 4 bands, 610 irreducible k-points): 15 s on 4 vCPUs (AMD EPYC).", "Together these used 8.7 vCPU-minutes."]}}